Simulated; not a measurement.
{"formula": "LaY3O6", "space_group": "C2", "property": "spin–orbit splittings at the band edges", "method": {"name": "r²SCAN with spin–orbit coupling", "program": "dft", "known_error": "In our tests on 11 semiconductors with no atom heavier than tellurium, r²SCAN's split-off energies were typically 5% under the measured ones (in Carrier and Wei, arXiv:cond-mat/0403409), while its gaps are usually too narrow, and its spin splittings have had only one test against measurement (Sakano et al., arXiv:1205.3005)."}, "notes": ["The bands, and so the gap, were made self-consistent with spin–orbit coupling, with no atom moved.", "Coordinates of k are in the reciprocal axes of the conventional cell.", "The remaining notes are on the crystal's structure and ground state.", "The gap in r²SCAN is typically 20 to 30% too narrow, by our tests."], "structure": {"cell": {"a": 15.293, "b": 10.789, "c": 10.785, "beta": 134.85}, "sites": [["La", "2a", 0, 0, 0], ["La", "2a", 0, 0.4939, 0], ["La", "4c", 0.03, 0.7764, 0.2831], ["Y", "2b", 0, 0.0609, 0.5], ["Y", "2b", 0, 0.5543, 0.5], ["Y", "4c", 0.0344, 0.2758, 0.7812], ["Y", "4c", 0.2415, 0.2789, 0.7386], ["Y", "4c", 0.2485, 0.5261, 0.9667], ["Y", "4c", 0.2487, 0.0262, 0.5339], ["Y", "4c", 0.2497, 0.2742, 0.249], ["O", "4c", 0.1056, 0.4049, 0.7045], ["O", "4c", 0.114, 0.1517, 0.0087], ["O", "4c", 0.1152, 0.1755, 0.4747], ["O", "4c", 0.1156, 0.9096, 0.5266], ["O", "4c", 0.1232, 0.3699, 0.2684], ["O", "4c", 0.1227, 0.6482, 0.2189], ["O", "4c", 0.123, 0.6698, 0.7568], ["O", "4c", 0.1317, 0.8761, 0.993], ["O", "4c", 0.1519, 0.1361, 0.7811], ["O", "4c", 0.1534, 0.6302, 0.5256], ["O", "4c", 0.1565, 0.4112, 0.0219], ["O", "4c", 0.1591, 0.9171, 0.2917]], "relaxed_in": "r²SCAN", "starting_structure": "a guess, made by putting other elements into another crystal's structure, and relaxing or resizing it with learned potentials"}, "values": {"r²SCAN_gap_without_the_coupling_eV": 4.17, "r²SCAN_gap_with_the_coupling_eV": 4.14, "valence_top_at": "near k = (0.83, 0, −0.17)", "conduction_bottom_at": "Γ", "valence_spin_splitting_meV": 16, "conduction_spin_splitting_meV": 0, "conduction_spin_splitting_coefficient_α_eV_Å": "under 0.05"}, "ground_state": {"method": "r²SCAN", "program": "dft", "energy_above_hull_meV_per_atom": 22, "magnetic_order": "none"}, "notes_on_the_results": {"notes": ["Without the coupling, neither edge is a threefold level that lies clear of the other bands, so no split-off energy is given.", "Spins at the valence edge: the band's two branches lie 16 meV apart, with their spins roughly along [1 0 3]. The edge is a valley away from the k-points at which time reversal makes them meet, so it has no linear coefficient. Of such points the band comes nearest to the edge at the zone-boundary point k = (1, 0, −0.5), 11 meV lower, near which its branches part by 2αk, with α of 0.08 eV Å roughly across [1 0 1] and next to nothing along it.", "Spins at the conduction edge: the band's two branches lie within 1 meV of each other. Near Γ they have no splitting that is linear in k, or one with a coefficient under 0.05 eV Å."]}, "run_times": {"this_property": ["r²SCAN+SOC single point with band energies (40 atoms, 24 k-points, with a search for the band edges over many further k-points): 3.2 min on 16 vCPUs (AMD EPYC)."]}}